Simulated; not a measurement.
{"formula": "Na3Ca3GaSb4", "space_group": "P6_3mc", "property": "relaxed structure and formation energy", "method": {"name": "r²SCAN+rVV10", "program": "dft"}, "notes": ["A learned potential took the relaxation's first steps, and DFT finished it. No distortion of lower symmetry was looked for, except any that an order of spins or orbitals brings, so the crystal may be unstable against one.", "The values with spin–orbit coupling rest on a further run, with no atom moved. All the others leave it out.", "The hull is built from a list of measured and predicted phases of these elements, in the same method. Most of those were relaxed by a learned potential and then loosely by DFT, which in a few left the potential's cell as it was.", "A label such as Sb1 counts that element's sites, in the structure's order.", "Our list of phases has no other structure of this formula, so none was compared.", "Its two gaps alone don't show whether spin–orbit coupling has inverted the bands.", "With spin–orbit coupling a gap in r²SCAN+rVV10 is usually too narrow, unless the bands are inverted, so it needn't be nearer the real one than the gap without."], "caution": "Some of these results are doubtful; see the notes after them.", "values": {"formation_energy_eV_per_atom": -0.85, "energy_above_hull_meV_per_atom": 0, "cohesive_energy_eV_per_atom": 3.06, "band_gap_eV": 0.35, "gap_is_direct": true, "least_direct_gap_eV": 0.35, "density_g_per_cm3": 3.81, "volume_Å3_per_atom": 29.56, "magnetic_order": "none", "formation_energy_with_spin_orbit_eV_per_atom": -0.85, "band_gap_with_spin_orbit_eV": 0.25, "least_direct_gap_with_spin_orbit_eV": 0.25, "dimensions_of_bonding": 3, "is_polar": true, "nearest_neighbours_Å": {"Ga–Sb": 2.65, "Na–Sb": 3.0, "Ca–Sb": 3.23}, "neighbours": {"Na": "4 Sb (2 at 3.00, 1 at 3.23 and 1 at 3.33 Å) and 4 Ca (2 at 3.53 and 2 at 3.84 Å)", "Ca": "6 Sb at 3.23 to 3.67 Å, 1 Ga at 3.33 Å, 4 Na (2 at 3.53 and 2 at 3.84 Å) and 2 Ca at 3.83 Å [1 more Ga at 3.84 Å]", "Ga": "4 Sb (3 at 2.65 and 1 at 2.72 Å) and 3 Ca at 3.33 Å", "Sb1": "1 Ga at 2.72 Å, 6 Ca (3 at 3.23 and 3 at 3.67 Å) and 3 Na at 3.33 Å", "Sb2": "1 Ga at 2.65 Å, 3 Na (2 at 3.00 and 1 at 3.23 Å) and 4 Ca (2 at 3.25 and 2 at 3.40 Å)"}, "lowest_mixture_of_other_formulas": [{"formula": "Ca11GaSb9", "space_group": "Iba2", "share_of_atoms": 0.508, "formation_energy_eV_per_atom": -1.167, "structure_is_from": "the Materials Project"}, {"formula": "Na7Ga2Sb5", "space_group": "P2_1/m", "share_of_atoms": 0.288, "formation_energy_eV_per_atom": -0.474, "structure_is_by_analogy": true}, {"formula": "Na3Sb", "space_group": "P6_3/mmc", "share_of_atoms": 0.172, "formation_energy_eV_per_atom": -0.56, "structure_is_from": "the Materials Project"}, {"formula": "CaGa4", "space_group": "I4/mmm", "share_of_atoms": 0.032, "formation_energy_eV_per_atom": -0.43, "structure_is_from": "the Materials Project"}], "energy_above_that_mixture_meV_per_atom": -10}, "structure": {"cell": {"a": 9.97, "c": 7.555}, "sites": [["Na", "6c", 0.1419, 0.8581, 0], ["Ca", "6c", 0.4814, 0.5186, 0.3174], ["Ga", "2b", "1/3", "2/3", 0.6958], ["Sb", "2b", "1/3", "2/3", 0.0555], ["Sb", "6c", 0.1878, 0.8122, 0.586]], "relaxed_in": "r²SCAN+rVV10", "before_relaxation": {"source": "a guess, made by putting other elements into another crystal's structure, and relaxing or resizing it with learned potentials", "space_group": "P6_3mc", "cell": {"a": 10.038, "c": 7.56}, "sites": [["Na", "6c", 0.1435, 0.8565, 0], ["Ca", "6c", 0.4825, 0.5175, 0.3111], ["Ga", "2b", "1/3", "2/3", 0.6881], ["Sb", "2b", "1/3", "2/3", 0.0497], ["Sb", "6c", 0.1878, 0.8122, 0.5804]]}}, "notes_on_the_results": {"notes": ["With a gap as narrow as this crystal's, r²SCAN+rVV10 can put the wrong valley lowest, as it does in Ge.", "The formation energy is relative to bcc Na, fcc Ca, α-Ga and rhombohedral Sb.", "The relaxed crystal is itself among the listed phases, one built by analogy with a form of Na₃Sr₃GaSb₄.", "No moments survive from a start with parallel spins.", "The band gap is direct, at Γ.", "In r²SCAN+rVV10, a gap as narrow as this crystal's is often half the real one, or less."], "on_the_method": {"known_error": "On compounds with a large volume per atom in our tests, it missed measured formation enthalpies by 0.06 eV per atom and volumes by 1.7% on average. Its competing phases and elements may have used any of our builds. Put on one zero, their energies agreed within 0.13 meV per atom in nine of ten, but about one magnetic run in fifty ended in another state."}}, "run_times": {"relaxation_and_ground_state": ["The learned potential PET-MAD, first guess at the structure, which DFT may not use (22 atoms): 31 s on 4 vCPUs (Intel Xeon).", "r²SCAN+rVV10 single point, 3 runs (22 atoms): from 32 s (36 k-points, light settings) to 56 s (3×3×3 k-mesh, spin-polarised) on 4 vCPUs (Intel Xeon), summing to 2.1 min.", "r²SCAN+rVV10 single point, 2 runs (22 atoms): 16 s (80 k-points) and 30 s (36 k-points, spin-polarised, light settings) on 16 vCPUs (Intel Xeon).", "r²SCAN+rVV10 relaxation (22 atoms, 36 k-points, 5 steps): 10 s on 16 vCPUs (AMD EPYC).", "r²SCAN+rVV10 single point with band energies, 2 runs (22 atoms, 4×4×4 k-mesh): 7 s (bands at 3 k-points) and 14 s (bands at 40 k-points) on 16 vCPUs (AMD EPYC).", "r²SCAN+rVV10+SOC single point with band energies, 2 runs (22 atoms, 36 k-points): 19 s (with a search for the band edges over many further k-points) and 37 s (bands at 7 k-points) on 16 vCPUs.", "Together these used 46 vCPU-minutes."]}}